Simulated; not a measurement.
{"formula": "HfTi2S6", "space_group": "P-31m", "property": "refractive index and optical absorption", "method": {"name": "r²SCAN+rVV10 by independent particles, moved to HSE06's gap, without excitons, local fields, phonons or spin–orbit coupling", "program": "dft", "known_error": "In our tests on 54 crystals with direct gaps over 1.2 eV, it missed the refractive index measured below the gap by 3% on average, while Abbe numbers were about a quarter too high, and absorption near the edge was often only half the measured."}, "notes": ["Local fields would lower the index and the absorption most for light polarised perpendicular to its layers. In our tests on four layered semiconductors, that index less the one within the layers was 0.2 to 0.6 too high, so a large birefringence may be half the real one, and a small one many times too small or of the wrong sign.", "The onsets share the error of HSE06's gap. In our tests on 150 semiconductors to which it gave 1 to 4 eV, HSE06 missed the measured gap by 0.3 eV on average, and was up to about 1 eV too narrow in ionic ones."], "caution": "Some of these results are doubtful; see the notes after them.", "structure": {"cell": {"a": 6.043, "c": 5.788}, "sites": [["Hf", "1a", 0, 0, 0], ["Ti", "2c", "1/3", "2/3", 0], ["S", "6k", 0.3446, 0, 0.2445]], "relaxed_in": "r²SCAN+rVV10", "starting_structure": "a calculated one from the Alexandria database"}, "values": {"refractive_index_at_long_wavelengths": 3.33, "electronic_permittivity": 11.1, "refractive_index_at_589_nm": 3.97, "refractive_index_at_589_nm_by_polarisation": {"across c": 4.17, "along c": 3.53}, "birefringence_at_long_wavelengths": 0.618, "birefringence_at_589_nm": 0.635, "abbe_number": null, "onset_of_direct_absorption_at_1_per_μm_eV": 1.6, "onset_above_band_gap_eV": 0.55, "onset_of_direct_absorption_at_10_per_μm_eV": 1.69, "direct_absorption_at_589_nm_per_μm": 24, "efficiency_of_an_ideal_solar_cell_0.5_μm_thick_by_direct_absorption_percent": 17.3}, "ground_state": {"method": "r²SCAN+rVV10", "program": "dft", "energy_above_hull_meV_per_atom": 14, "magnetic_order": "none"}, "notes_on_the_results": {"notes": ["Every transition is moved up by 0.62 eV, which makes the least direct gap 1.60 eV, as in HSE06. The band gap in HSE06 is 1.05 eV, and without phonons nothing is absorbed between the two.", "The transition across r²SCAN+rVV10's least direct gap, at Γ, is allowed: its Kane energy 2|p|²/m is 1.94 eV, as a mean over polarisations (2.9 across c and 0.00 along c). Several states lie at each end, and the Kane energy is summed over those at one end.", "Some polarisation reaches 1 per μm at 1.60 eV, and at 1.69 eV all of them do, a spread of 0.09 eV. By axis, it is first reached at 1.60 eV across c and 1.69 eV along c.", "Up to 9 eV, the mean ε₂, smoothed, has peaks of 16 at 2.7 eV and 11 at 5.1 eV.", "Light of 589 nm lies above the direct gap, so the index there is the real part of a complex one, which we haven't tested and which can change fast with the wavelength. The mean index doesn't rise from 656 nm to 486, where it is 4.05 and 3.98, so it has no Abbe number.", "Sunlight (AM1.5G) offers 45.7 mA/cm² above the band gap of 1.05 eV, of which a film 500 nm thick on a mirror, with no reflection at its front, absorbs 25.3 by direct transitions. With only the radiative loss of a perfect absorber with that gap, a film's efficiency would be 17.3%. With so indirect a gap a real film also absorbs with a phonon's help, as silicon does, and could be far more efficient.", "Spin–orbit coupling, which is left out, narrows the least direct gap by 0.06 eV, and may move the onsets by as much.", "The remaining notes are on the crystal's structure and ground state.", "At its size, the gap in r²SCAN+rVV10 is typically 20 to 40% too narrow, by our tests, and can be under half the real one."]}, "run_times": {"this_property": ["HSE06 single point with band energies, 2 runs (9 atoms, 96 k-points): 20 s (bands at 1 k-point) and 32 s (bands at 2 k-points) on 16 vCPUs.", "r²SCAN+rVV10 single point with independent-particle optics, 2 runs (9 atoms, 6×6×6 k-mesh): 20 s (1 k-point for the optics, 29 empty bands) and 7.3 min (51 empty bands) on 4 vCPUs (AMD EPYC).", "Together these used 45 vCPU-minutes."]}}